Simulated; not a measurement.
{"property": "capture of carriers at a defect's level", "host": "wurtzite GaN", "formula": "GaN", "space_group": "P6_3mc", "defect": "Li on a site of Ga next to O on a site of N", "symbol": "Li_Ga–O_N", "level": "(+1/0)", "series": ["Capture at the levels of Li_Ga–O_N in wurtzite GaN", "Capture at the (+1/0) level of Li_Ga in wurtzite GaN, alone and with a neighbouring defect", "Capture at the (+1/0) level of O_N in wurtzite GaN, alone and with a neighbouring defect"], "method": "Every value is calculated by DFT, and not measured, in our plane-wave PAW DFT code. Each is under its method's name: the screened hybrid HSE06; DD-r²SCAN, which is r²SCAN with a share of 1/ε∞ = 0.184 of unscreened exact exchange; the middle-range hybrid HISS; or plain r²SCAN, whose gap is too narrow. The cell has 156 sites, on r²SCAN's lattice, with one mean-value k-point and smooth cutoffs centred on 510 eV (HSE06 and HISS) and 540 eV (DD-r²SCAN and r²SCAN). Each charge's start came from a search of many sites, shapes and spins in r²SCAN and HSE06, on an earlier build. HSE06 relaxed those starts. To find two states that a downhill path joins, one charge's structure is then given the other charge and relaxed. Each method relaxed both states at those spins, and followed each along the line through the minima, with closed shells kept unpolarised. Lower electronic states were searched for at both minima's structures, and not at the other points. The points take a looser SCF tolerance than the default, which moved a test's energy by under 0.2 meV. Where the carrier leaves its orbital on the defect, the difference of the two curves is extended as a straight line. Levels have Kumagai and Oba's correction (Phys. Rev. B 89, 195205), and count from that method's own band edges. The ions beyond the cell are added, as a second vibration that a point charge displaces, to the relaxation energies, Huang–Rhys factors, light, barriers and cross-sections. Cross-sections follow Alkauskas, Yan and Van de Walle (Phys. Rev. B 90, 075202), on each method's anharmonic curves. All take HSE06's electron–phonon coupling with the bands within 26 meV of the edge, uncorrected for the cell's charge, and a point charge's Sommerfeld factor at HSE06's harmonic mean mass. That analysis is by our own code. There is no spin–orbit coupling, dispersion term, vibrational entropy or narrowing of the gap by vibrations.", "lab_check": {"result": "This kind missed most of the marks that were set before it was compared with measurements. Only its levels passed. The figures are HSE06's, mostly for Si, Ge and GaN, and no gate oxide or silicon nitride was checked.", "levels": "Passed in HSE06 and DD-r²SCAN, and missed in the other two. 55 of 57 were found, and missed by 0.13 eV on average (10% of the gap), and by up to 0.67. DD-r²SCAN's missed by 0.13, HISS's by 0.18 and r²SCAN's by 0.28. Differences within a host missed by 0.14 eV, which is 90% of their mean size, though those over 0.2 eV had the right sign in 93% of pairs. The only three in oxides (Ga₂O₃ and ZnO) were all about 0.4 eV too shallow (34 to 71% of their depth). HSE06's gaps of GaN and AlN are 8% too narrow, and the other hybrids' 5 to 16% too wide. Oxides' gaps may be further off.", "relaxation_energies": "Missed. 20 were too large by 0.17 eV on average (53% of the measured mean), as an offset and not a factor, and the other hybrids' were larger still. In GaN about 0.07 eV of that comes from how the measured ones are defined. Changes within a host were good to 28%, and those over 0.1 eV had the right sign in 96% of pairs. Ten phonon energies were 37% too low, largely as they leave out the ions beyond the cell.", "light": "Missed. All 16 energies were too low, by 0.45 eV on average (17%; DD-r²SCAN's missed by 12% and HISS's by 11%) and by up to 1.3 in ZnO, though changes over 0.2 eV within a host all had the right sign. Ten widths in GaN were within 11% on average, but their order was unreliable.", "cross_sections": "Missed badly. 30 of 44 got a value. The 16 that release under three times their relaxation energy were off by a median factor of 10, and by up to 10⁵. The other 14 were off by a median factor of about 6,000, and by up to 10¹⁰ or more, nearly all too low, as were all 7 at attractive centres.", "barriers": "Missed. The cross-sections' own had a value for only 11, which missed by 0.02 eV on average, or as much as their size. Of the 16 classical barriers on the curves, 8 were under 0.1 eV, and the rest were 0.12 to 2.3 eV. So a high barrier or a small cross-section here doesn't show that the real capture is slow."}, "known_error": "A random sample, of 69 levels of 25 defects, was repeated in HSE06 in a cell about twice as large, at one k-point. In gaps over 2 eV the levels moved by 0.3% of the gap on average, the relaxation energies by 1.5% of their mean and the barriers by 5% of theirs. In narrower gaps those were 1.3%, 7% and 27%, the last mostly in a few cases. Cross-sections typically moved under twofold, but at worst by over 10⁵ (in Ge). By the later, fuller set of those repeats, about one in nine distances between the minima, and one in seven Huang–Rhys factors, moved by 10% or more. Searching 26 crossings in all coordinates changed their barriers by about 20% of their mean, and lowered 5 by over 0.1 eV. In a small cell, VASP's HSE06 repeated 172 sums of the two relaxation energies to 0.3% of their mean in the wider gaps, and to 0.5% in the narrower. In one more it ended in another electronic state, and was 55% higher. A barrier that rests on an extended curve is rough. Searching 61 defects again, with three times the random moves, found a lower state at 7 of their 183 stable charges (4%).", "definitions": "Q is the mass-weighted distance along the straight line from the higher charge's minimum (x = 0) to the lower's (x = 1). A charge's relaxation energy is its energy at the other's structure above its own minimum. Its phonon energy is from the cell's curvature along Q about that minimum, and its Huang–Rhys factor counts the phonons in its relaxation. A barrier on the curves is the least classical energy at which the two states meet, with the carrier at its band's edge. Tunnelling or a crossing off the line can make a real activation energy far lower, and a repulsive centre's field adds to it. Marcus's is (released − λ)²/4λ, for the mean relaxation energy λ, where the two are within twofold. A capture is inverted if it releases more than the final charge's relaxation energy. Light's energies are vertical ones, between the level and that band's edge. They're given where they lie in the gap and both charges keep the carrier on the defect, and don't show that it glows. A width is at half height, for a Gaussian. It takes one vibration along the line for all those in the cell, and so is narrower than they would give wherever soft and stiff ones both take part. A cross-section is for direct capture by many phonons alone, into one final structure, and is the coefficient over √(3kT/m), with the density-of-states mass. It leaves out capture through excited or hydrogen-like states, other vibrations, Auger capture and light, so a real one can be far larger. The carrier is taken to be in its band, though many oxides trap holes by themselves. A host's atom between the sites, with an empty site beside it, has sometimes just swung aside by about 1 Å, with its bonds whole. A small v is a vacancy.", "notes_with_values_in_HSE06_unless_they_name_another_method": ["Some of these results are doubtful; see the notes after them."], "band_gap_eV": {"HSE06": 3.21, "DD-r²SCAN": 3.69, "HISS": 4.06, "r²SCAN": 2.36}, "level_above_valence_band_eV": {"HSE06": 0.17, "DD-r²SCAN": 0.45, "HISS": 0.56, "r²SCAN": -0.1}, "distance_between_the_minima_u½Å": {"HSE06": 1.82, "DD-r²SCAN": 1.89, "HISS": 2.01, "r²SCAN": 1.05}, "longest_move_of_an_atom_Å": {"HSE06": 0.22, "DD-r²SCAN": 0.23, "HISS": 0.28, "r²SCAN": 0.12}, "part_of_each_relaxation_energy_from_ions_beyond_the_cell_eV": 0.14, "states": [{"charge": 1, "net_spin_μB": 2, "structure_in_HSE06": "One Li lies on a 4-fold site of Ga, with 1 O at 1.92 Å and 3 N at 1.93 to 2.32 Å. One O lies on a 4-fold site of N, with 1 Li at 1.92 Å and 3 Ga at 1.95 to 1.98 Å. Those two atoms are 1.92 Å apart.", "relaxation_is_a_rough_one_from_an_extended_curve_in": "HSE06, DD-r²SCAN and r²SCAN", "relaxation_energy_eV": {"HSE06": 0.57, "DD-r²SCAN": 0.59, "HISS": 0.79, "r²SCAN": 0.22}, "phonon_energy_meV": {"HSE06": 33, "DD-r²SCAN": 35, "HISS": 36, "r²SCAN": 23}, "Huang_Rhys_factor": {"HSE06": 14.0, "DD-r²SCAN": 15.0, "HISS": 19.0, "r²SCAN": 4.7}}, {"charge": 0, "net_spin_μB": 1, "structure_in_HSE06": "One Li lies on a 4-fold site of Ga, with 3 N at 1.95 to 2.36 Å and 1 O at 2.01 Å. One O lies on a 4-fold site of N, with 3 Ga at 1.95 to 1.96 Å and 1 Li at 2.01 Å. Those two atoms are 2.01 Å apart.", "relaxation_energy_eV": {"HSE06": 0.64, "DD-r²SCAN": 0.73, "HISS": 0.95, "r²SCAN": 0.26}, "phonon_energy_meV": {"HSE06": 43, "DD-r²SCAN": 44, "HISS": 46, "r²SCAN": 36}, "Huang_Rhys_factor": {"HSE06": 13.0, "DD-r²SCAN": 15.0, "HISS": 19.0, "r²SCAN": 4.9}}], "electron_capture": {"reaction": "Li_Ga–O_N(+1) + e⁻ → Li_Ga–O_N(0)", "centre": "attractive", "energy_released_eV": {"HSE06": 3.04, "DD-r²SCAN": 3.24, "HISS": 3.5, "r²SCAN": 2.46}, "barrier_rests_on_an_extended_curve_in": "HSE06, DD-r²SCAN, HISS and r²SCAN", "barrier_on_the_curves_eV": {"HSE06": "2.1 to over 2.5, by where the extension begins", "r²SCAN": "over 2.5"}, "Marcus's_barrier_eV": {"HSE06": 2.43, "DD-r²SCAN": "over 2.5", "HISS": 1.99, "r²SCAN": "over 2.5"}, "emitted_light_eV": {"HSE06": 2.4, "DD-r²SCAN": 2.51, "HISS": 2.55, "r²SCAN": 2.2}, "its_width_at_0_K_eV": {"HISS": 0.48}, "doubts_on_the_cross_section": "The coupling was taken at a minimum beyond the stretch over which the curves follow one orbital, so it may be another orbital's. An attractive centre often captures much faster through its hydrogen-like states.", "direct_multiphonon_cross_section_at_300_K_cm²": {"DD-r²SCAN": "under 1e-24", "HISS": "under 1e-24", "r²SCAN": "under 1e-24"}, "in_HSE06": {"coupling_eV_per_u½Å": 0.0042, "coupling_taken_at": "Li_Ga–O_N(+1)", "Sommerfeld_factor_at_300_K": 7.4}}, "hole_capture": {"reaction": "Li_Ga–O_N(0) + h⁺ → Li_Ga–O_N(+1)", "centre": "neutral", "energy_released_eV": {"HSE06": 0.17, "DD-r²SCAN": 0.45, "HISS": 0.56, "r²SCAN": -0.1}, "barrier_rests_on_an_extended_curve_in": "HSE06 and DD-r²SCAN", "barrier_on_the_curves_eV": {"HSE06": 0.08, "DD-r²SCAN": 0.01, "HISS": 0.02}, "Marcus's_barrier_eV": {"HSE06": 0.08, "DD-r²SCAN": 0.02, "HISS": 0.03, "r²SCAN": 0.12}, "absorbed_light_that_frees_the_carrier_eV": {"HSE06": 0.81, "DD-r²SCAN": 1.18, "HISS": 1.51, "r²SCAN": 0.17}, "doubts_on_the_cross_section": "The coupling was taken at a minimum beyond the stretch over which the curves follow one orbital, so it may be another orbital's.", "direct_multiphonon_cross_section_at_300_K_cm²": {"HSE06": 1.2e-16, "DD-r²SCAN": 2.2e-15, "HISS": 1.4e-15, "r²SCAN": 4.2e-18}, "its_range_among_the_hybrids_in_decades": 1.3, "in_HSE06": {"coupling_eV_per_u½Å": 0.016, "coupling_taken_at": "Li_Ga–O_N(+1)", "Sommerfeld_factor_at_300_K": 1.0, "coefficient_at_300_K_cm³_per_s": 1.2e-09, "cross_section_cm²": {"150 K": 7.3e-17, "450 K": 1.7e-16}, "its_activation_energy_near_300_K_eV": 0.02}}, "agreement_between_methods": {"the_level_lies": {"in the gap's lower half": "HSE06, DD-r²SCAN and HISS", "outside the gap": "r²SCAN"}, "the_lower_barrier_on_the_curves_is": {"the hole's": "DD-r²SCAN, HISS and r²SCAN"}, "the_electron's_capture_is": {"inverted": "HSE06, DD-r²SCAN, HISS and r²SCAN"}, "the_hole's_capture_is": {"not inverted": "HSE06, DD-r²SCAN, HISS and r²SCAN"}, "range_of_λ_among_the_hybrids_as_percent_of_its_mean": 37}, "atoms_in_HSE06": {"orbital_that_takes_the_carrier": "By Löwdin's projections at x = 0.5 and one k-point, which can make like atoms differ, it has 52% on N3 (mostly p), 9% on N1 (mostly p), 6% on N5 (mostly p) and 5% on N4 (mostly p), and 8% on the half of the atoms that is furthest from the defect.", "bonds_and_near_distances_that_change_most_Å_from_+1_to_0": ["N3–Li1 2.325 → 1.963", "N2–Li1 2.227 → 2.363", "Li1–O1 1.915 → 2.013", "Ga6–N3 1.950 → 1.890", "Ga4–N3 1.950 → 1.891", "Ga5–N3 1.950 → 1.903"], "columns": "atom | place at x = 0, in Å from the defect's middle | move to x = 1, in Å | moments at x = 0 and 1, in μB | Bader charges likewise", "nearest_atoms": ["Li1 | -0.04 0.92 0.26 | -0.08 0.03 0.20 | 0.04 0.02 | 0.89 0.88", "O1 | 0.04 -0.92 -0.26 | -0.01 0.00 -0.01 | 0.01 0.00 | -1.40 -1.39", "N1 | -1.58 1.98 -0.21 | -0.03 0.01 -0.03 | 0.08 0.02 | -1.72 -1.74", "Ga1 | 1.66 -1.77 0.42 | -0.01 0.02 0.01 | 0.00 0.00 | 1.74 1.74", "Ga2 | -1.61 -1.75 0.41 | 0.01 0.01 0.01 | 0.00 0.00 | 1.74 1.73", "Ga3 | 0.03 -0.81 -2.24 | 0.00 0.01 0.01 | 0.00 0.00 | 1.73 1.74", "N2 | 1.79 2.06 -0.29 | 0.02 0.01 -0.01 | 0.68 0.70 | -1.32 -1.28", "N3 | 0.03 1.05 2.58 | 0.02 -0.01 -0.17 | 0.68 0.02 | -1.31 -1.73", "Ga4 | 0.03 -0.85 3.02 | 0.01 0.09 -0.01 | 0.02 0.00 | 1.69 1.68", "Ga5 | -1.62 2.00 3.02 | 0.09 -0.05 -0.03 | 0.02 0.00 | 1.70 1.68", "Ga6 | 1.67 2.00 3.02 | -0.08 -0.05 -0.02 | 0.02 0.00 | 1.69 1.69", "N4 | 0.03 -0.80 4.96 | 0.00 -0.01 0.01 | 0.04 0.00 | -1.67 -1.69", "N5 | 1.62 1.97 4.97 | 0.01 0.00 0.01 | 0.04 0.00 | -1.67 -1.69"]}, "curves_in_HSE06": {"columns": "x | Q in u½Å | the cell's energy in eV above its own minimum, of Li_Ga–O_N(+1) | of Li_Ga–O_N(0). Brackets mark a point that the curve leaves out, as one charge's electrons are changing their state there or before it, and a dash one that wasn't obtained.", "points": ["-2.39 | -4.35 | 2.583 | (3.199)", "-1.74 | -3.18 | 1.394 | (1.960)", "-1.14 | -2.08 | 0.601 | (1.152)", "-0.57 | -1.05 | 0.151 | (0.701)", "0.00 | 0.00 | 0.000 | (0.498)", "0.25 | 0.46 | 0.027 | 0.338", "0.50 | 0.91 | 0.102 | 0.162", "0.75 | 1.37 | (0.203) | 0.043", "1.00 | 1.82 | (0.291) | 0.000", "1.46 | 2.66 | (0.524) | 0.170", "1.84 | 3.35 | (1.002) | 0.640", "2.20 | 4.00 | – | 1.447", "2.53 | 4.61 | – | 2.658"]}, "host_crystal": {"primitive_cell_Å": ["3.1839 0.0000 0.0000", "-1.5920 2.7574 0.0000", "0.0000 0.0000 5.1846"], "supercell_matrix": [[3, -1, 1], [-2, -3, 2], [1, -2, -2]], "nearest_image_Å": 12.6, "means_over_directions_in_r²SCAN": {"optical_permittivity": 5.43, "static_permittivity": 9.95, "mean_longitudinal_optical_phonon_meV": 91}, "masses_of_one_band_and_valley_in_HSE06": {"electron": {"density_of_states": 0.2, "harmonic_mean": 0.2}, "hole": {"density_of_states": 1.4, "harmonic_mean": 0.51}}}, "notes_on_the_results": {"notes_with_values_in_HSE06_unless_they_name_another_method": ["In HSE06 the range of the electron's barrier includes an extension from a point at which two orbitals seem to mix, which tends to be too high.", "In HSE06, DD-r²SCAN and r²SCAN the carrier changes its orbital on the defect between the minima. The curves keep to one orbital, so barriers beyond that change are less sure.", "In r²SCAN the level lies outside the gap, so one of the two charges would give up its carrier to a band."]}, "run_times": ["HSE06 relaxation and search for lower electronic states in our DFT code, 3 runs (156 atoms): 24 to 35 s each on one H100.", "HSE06 in our DFT code: both charges' relaxations, the points of both curves, and the searches for lower electronic states (156 atoms): 225 s on one H100.", "HSE06 relaxation of the perfect supercell, and band edges in the primitive cell, in our DFT code (156 atoms): 16 s on one H200.", "HSE06 electron–phonon couplings with the band edges in our DFT code (156 atoms): 176 s on one H100.", "DD-r²SCAN in our DFT code: both charges' relaxations, the points of both curves, and the searches for lower electronic states (156 atoms): 281 s on one H100.", "DD-r²SCAN relaxation of the perfect supercell, and band edges in the primitive cell, in our DFT code (156 atoms): 14 s on one H200.", "HISS in our DFT code: both charges' relaxations, the points of both curves, and the searches for lower electronic states (156 atoms): 360 s on one H100.", "HISS relaxation of the perfect supercell, and band edges in the primitive cell, in our DFT code (156 atoms): 27 s on one H200.", "r²SCAN in our DFT code: both charges' relaxations, the points of both curves, and the searches for lower electronic states (156 atoms): 1,541 s on 32 vCPUs (Intel Xeon Platinum 8488C).", "r²SCAN relaxation of the perfect supercell, and band edges in the primitive cell, in our DFT code (156 atoms): 72 s on 32 vCPUs (Intel Xeon)."]}